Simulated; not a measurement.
{"formula": "YCu3(OH)6Cl3", "space_group": "P-3m1", "property": "relaxed structure and formation energy", "method": {"name": "r²SCAN", "program": "dft", "known_error": "On oxides and halides in our tests, it missed measured formation enthalpies by 0.07 eV per atom and volumes by 1% on average. Its competing phases and elements may have used any of our builds. Put on one zero, their energies agreed within 0.13 meV per atom in nine of ten, but about one magnetic run in fifty ended in another state."}, "notes": ["A learned potential took the relaxation's first steps, and DFT finished it. No distortion of lower symmetry was looked for, except any that an order of spins or orbitals brings, so the crystal may be unstable against one.", "The hull is built from a list of measured and predicted phases of these elements, in the same method. Most of those were relaxed by a learned potential and then loosely by DFT, which in a few left the potential's cell as it was.", "In our tests the cohesive energies of 22 transition metals missed by 0.4 eV per atom on average, and a compound carries its elements' errors in proportion.", "The formation energy leaves out zero-point energy, which matters with so much hydrogen.", "A label such as Cl1 counts that element's sites, in the structure's order.", "Our list of phases has no other structure of this formula, so none was compared.", "Its gap is called direct or indirect in the zone of the magnetic cell, which is twice as large as the crystal's primitive cell and folds its bands.", "r²SCAN can choose the wrong magnetic order, or give one to a crystal that really has none."], "caution": "Some of these results are doubtful; see the notes after them.", "values": {"formation_energy_eV_per_atom": -1.354, "energy_above_hull_meV_per_atom": 0, "cohesive_energy_eV_per_atom": 4.03, "band_gap_eV": 1.56, "gap_is_direct": true, "least_direct_gap_eV": 1.56, "density_g_per_cm3": 3.66, "volume_Å3_per_atom": 11.65, "magnetic_order": "antiferromagnetic", "kind_of_order_is_decided_in_this_method": true, "net_moment_μB_per_formula_unit": 0.0, "dimensions_of_bonding": 3, "is_polar": false, "nearest_neighbours_Å": {"O–H": 0.98, "Cu–O": 1.97, "H–Cl": 2.34, "Y–O": 2.36}, "neighbours": {"Y": "6 O at 2.36 Å and 2 Cl at 2.79 Å [YO₆Cl₂ cube]", "Cu": "4 O at 1.97 Å and 2 Cl at 2.85 Å [CuO₄Cl₂ octahedron, uneven bonds, angles 83 to 97°]", "O": "1 H at 0.98 Å, 2 Cu at 1.97 Å (Cu–O–Cu 118°) and 1 Y at 2.36 Å", "H": "1 O at 0.98 Å, facing 1 Cl at 2.34 Å (O–H···Cl 152°)", "Cl1": "6 H at 2.66 Å (bonded to other atoms) and 2 Y at 2.79 Å (Y–Cl–Y 180°)", "Cl2": "3 H at 2.34 Å (bonded to other atoms) and 3 Cu at 2.85 Å"}, "shortest_distances_of_other_pairs_Å": {"Y–Cu": 3.38, "Cu–Cu": 3.38}, "lowest_mixture_of_other_formulas": [{"formula": "Cu2(OH)3Cl", "space_group": "Pnma", "share_of_atoms": 0.474, "formation_energy_eV_per_atom": -0.916, "structure_is_from": "the Materials Project"}, {"formula": "Y(OH)2Cl", "space_group": "Pnma", "share_of_atoms": 0.316, "formation_energy_eV_per_atom": -2.307, "structure_is_by_analogy": true}, {"formula": "Cu(OH)Cl", "space_group": "P2_1/c", "share_of_atoms": 0.21, "formation_energy_eV_per_atom": -0.878, "structure_is_from": "the Materials Project"}], "energy_above_that_mixture_meV_per_atom": -7}, "structure": {"cell": {"a": 6.765, "c": 5.587}, "sites": [["Y", "1a", 0, 0, 0], ["Cu", "3e", 0.5, 0, 0], ["O", "6i", 0.1915, 0.8085, 0.1321], ["H", "6i", 0.2071, 0.7929, 0.3037], ["Cl", "1b", 0, 0, 0.5], ["Cl", "2d", "1/3", "2/3", 0.6286]], "relaxed_in": "r²SCAN", "before_relaxation": {"source": "a calculated one from the Open Quantum Materials Database", "space_group": "P-3m1", "cell": {"a": 6.733, "c": 5.549}, "sites": [["Y", "1a", 0, 0, 0], ["Cu", "3e", 0.5, 0, 0], ["O", "6i", 0.1908, 0.8092, 0.1385], ["H", "6i", 0.2068, 0.7932, 0.3133], ["Cl", "1b", 0, 0, 0.5], ["Cl", "2d", "1/3", "2/3", 0.6303]]}}, "notes_on_the_results": {"notes": ["Through its 6 O and 2 Cl, Y shares edges with 6 Cu, and corners with 2 Y. Through its 4 O and 2 Cl, Cu shares edges with 2 Y and 4 Cu.", "The formation energy is relative to hcp Y (ferromagnetic in r²SCAN, unlike the real metal; the moments lower that metal by about 40 meV per Y atom), fcc Cu, O₂ molecules, H₂ molecules and Cl₂ molecules.", "The relaxed crystal is itself among the listed phases, one from our own calculations.", "A non-collinear magnetic order, of which none was calculated, is likely to be lower.", "In its magnetic order, a distortion shifts atoms by up to 0.03 Å, which is averaged out in the structure that is given.", "Without a U, the gap in r²SCAN of a compound with moments on an open d shell can be several times too narrow."]}, "run_times": {"relaxation_and_ground_state": ["r²SCAN single point, 6 runs: from 6 s (19 atoms, 36 k-points, light settings) to 16 s (38 atoms, 18 k-points, spin-polarised, light settings) on 4 vCPUs, summing to 66 s.", "r²SCAN single point, 5 runs (38 atoms, spin-polarised, light settings): from 11 s (18 k-points) to 18 s (24 k-points) on 16 vCPUs (AMD EPYC), summing to 72 s.", "r²SCAN relaxation, 7 runs (spin-polarised): from 8 s (19 atoms, 180 k-points, 2 steps) to 73 s (38 atoms, 144 k-points, 2 steps) on 16 vCPUs (AMD EPYC), summing to 3.0 min.", "r²SCAN single point with band energies, 3 runs (38 atoms, 144 k-points, spin-polarised): from 63 s (bands at 20 k-points) to 85 s (bands at 66 k-points) on 16 vCPUs (AMD EPYC), summing to 3.7 min.", "Together these used 2.2 vCPU-hours."]}}